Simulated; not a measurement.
{"formula": "C5H4N2O5Pb", "space_group": "P2_1/c", "property": "surface energy and band edges", "of": {"face": "(1 0 -1)", "termination": "H (out of CHN), with half a plane of Pb2H2O2 at 0.31 Å, CN (out of CHN) at 0.52 Å and H2O2 at 0.80 Å beneath it as cut"}, "method": {"name": "r²SCAN+rVV10 on a slab, with HSE06 for the band edges that are marked so", "program": "dft", "known_error": "In our tests on ten faces, ionisation energies were on average 0.4 eV off in HSE06 and 0.8 in r²SCAN, and up to 1.1 and 1.7 too low (MgO), and seven faces' affinities 0.3 and 0.4 eV off on average, and up to 0.9 and 1.2; the surface energy is untested."}, "notes": ["The band edges are the crystal's own, and leave out the face's states in the gap.", "Layers, chains or molecules can stay where the learned potential left them, with forces under the limit, so the outer atoms' moves are unsure.", "The cut isn't flat, but goes round some atoms.", "The slab is bare and stoichiometric. A learned potential (PET-OMat) chose its cut and starting positions, from which r²SCAN+rVV10 relaxed it, with its middle held. A reconstruction may have been missed.", "The remaining notes are on the crystal's structure and ground state.", "Another structure of this formula may hold other molecules, as an isomer does, and then isn't a form of the same compound.", "The gap in r²SCAN+rVV10 is typically 20 to 30% too narrow, by our tests."], "structure": {"cell": {"a": 6.99, "b": 16.444, "c": 6.324, "beta": 111.05}, "sites": [["Pb", "4e", 0.2238, 0.0694, 0.4686], ["C", "4e", 0.0791, 0.7486, 0.7792], ["C", "4e", 0.2373, 0.6126, 0.8464], ["C", "4e", 0.2535, 0.6299, 0.3346], ["C", "4e", 0.2556, 0.7013, 0.8458], ["C", "4e", 0.449, 0.7424, 0.9114], ["O", "4e", 0.0601, 0.5808, 0.7923], ["O", "4e", 0.2447, 0.0717, 0.0917], ["O", "4e", 0.2595, 0.5542, 0.3297], ["O", "4e", 0.3754, 0.2127, 0.526], ["O", "4e", 0.3946, 0.5674, 0.9037], ["N", "4e", 0.0723, 0.6707, 0.2719], ["N", "4e", 0.4324, 0.6738, 0.4019], ["H", "4e", 0.0693, 0.2188, 0.7739], ["H", "4e", 0.1151, 0.0824, 0.9623], ["H", "4e", 0.2867, 0.019, 0.0495], ["H", "4e", 0.4357, 0.1409, 0.072]], "relaxed_in": "r²SCAN+rVV10", "starting_structure": "a measured one from the Crystallography Open Database", "slab": {"atoms": 204, "thickness_A": 16.4, "surface_cell": {"a": 7.56, "b": 16.44, "gamma": 90.0}}}, "values": {"surface_energy_J_per_m2": 0.35, "ionisation_energy_eV": 6.08, "electron_affinity_eV": 3.04, "ionisation_energy_hse06_eV": 6.49, "electron_affinity_hse06_eV": 2.65, "gap_at_face_eV": 2.79, "filled_surface_states_above_valence_top_eV": 0.24, "tensile_surface_stress_averaged_over_directions_N_per_m": 0.2, "outer_atoms_move_out_from_slab_middle_A": {"H": 0.12}}, "ground_state": {"method": "r²SCAN+rVV10", "program": "dft", "energy_above_hull_meV_per_atom": 95, "magnetic_order": "none"}, "notes_on_the_results": {"notes": ["The cut breaks 1.6 Pb–N (2.67 Å) bonds per nm², besides 4.8 Pb–O (2.90 to 3.00 Å) contacts and 3.2 H···O (1.79 to 1.80 Å) hydrogen bonds, for the two new faces together.", "The values leave out spin–orbit coupling, which takes the crystal's gap from 3.03 to 3.01 eV, and can move both band edges.", "The remaining notes are on the crystal's structure and ground state.", "Another structure of this formula, a measured one (COD 2015677) in space group P2_1/c too but with its atoms arranged differently, lies 26 meV per atom above the crystal."]}, "run_times": {"this_property": ["The learned potential PET-OMat, first guess at the structure, which DFT may not use (68 atoms): 21 s on 4 vCPUs (AMD EPYC).", "The learned potential PET-OMat, screening and relaxations of candidate slabs, 6 runs: from 9 s (at most 128 atoms) to 16 min (at most 200 atoms, 5 faces) on 16 vCPUs, summing to 40 min.", "r²SCAN+rVV10 relaxation in a fixed cell, 8 runs (3 k-points, cell with vacuum): from 99 s (136 atoms, 13 steps) to 3.7 min (204 atoms, 11 steps) on 16 vCPUs (Intel Xeon), summing to 24 min.", "r²SCAN+rVV10 single point, 15 runs: from 21 s (68 atoms, 30 k-points) to 3.0 min (204 atoms, 6 k-points, cell with vacuum) on 16 vCPUs (Intel Xeon), summing to 20 min.", "r²SCAN+rVV10 single point with band energies, 6 runs: from 9 s (68 atoms, 10 k-points, bands at 1 k-point) to 8.0 min (204 atoms, 6 k-points, bands at 14 k-points, cell with vacuum) on 16 vCPUs (Intel Xeon), summing to 24 min.", "HSE06 single point with band energies (68 atoms, 10 k-points, bands at 2 k-points): 26 s on 32 vCPUs (AMD EPYC).", "HSE06 single point, 4 runs (136 atoms, 2 k-points, cell with vacuum): 1.8 to 3.5 min each on 16 vCPUs (Intel Xeon), summing to 11 min.", "Together these used 32 vCPU-hours.", "These runs were for 4 cuts of its faces together."]}}